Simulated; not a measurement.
{"formula": "C2H6N4S", "space_group": "P-1", "property": "Bader charges", "method": {"name": "r²SCAN+rVV10, with Bader's analysis of the density", "program": "our DFT code", "known_error": "In our tests on over 100 crystals, our DFT code's and VASP's mean charges of an element differed by 0.01 e in the median, and by about 0.3 e at most, in perchlorates, where our DFT code's match a calculation with all the electrons."}, "notes": ["Sites are numbered by element in the order of the structure's list, and are given only where an element's atoms differ by 0.05 e or more.", "A Bader charge is not an oxidation state: in a salt it's usually smaller, and in an alloy it also counts how the atoms share the space.", "Our own script averages the atoms' charges, and gives any maximum of the density on a bond between two like atoms of a non-metal or metalloid to those atoms.", "The remaining notes are on the crystal's structure and ground state.", "In a crystal of molecules, the gap in r²SCAN+rVV10 was typically 35 to 45% narrower than by G₀W₀ in our tests."], "caution": "The crystal's structure or ground state is in some doubt; see the notes after the results.", "values": {"mean_charges_e": {"C": 1.19, "H": 0.48, "N": -1.33, "S": 0.07}, "charges_of_unlike_sites_e": {"C1": 0.53, "C2": 0.53, "C3": 1.86, "C4": 1.85, "N1": -1.4, "N2": -1.39, "N3": -1.32, "N4": -1.32, "N5": -1.31, "N6": -1.31, "N7": -1.31, "N8": -1.3}, "mean_basin_volumes_Å3": {"C": 7.8, "H": 3.2, "N": 17.3, "S": 30.7}}, "structure": {"cell": {"a": 6.637, "b": 6.971, "c": 12.408, "alpha": 91.53, "beta": 104.4, "gamma": 103.35}, "sites": [["C", "2i", 0.0273, 0.4893, 0.3184], ["C", "2i", 0.0452, 0.011, 0.1838], ["C", "2i", 0.2481, 0.0715, 0.5567], ["C", "2i", 0.2899, 0.6003, 0.0334], ["H", "2i", 0.2114, 0.8974, 0.6825], ["H", "2i", 0.2033, 0.4135, 0.8925], ["H", "2i", 0.2022, 0.2213, 0.6873], ["H", "2i", 0.2435, 0.7798, 0.5637], ["H", "2i", 0.2416, 0.3008, 0.0179], ["H", "2i", 0.2367, 0.3591, 0.5738], ["H", "2i", 0.2431, 0.7454, 0.894], ["H", "2i", 0.2863, 0.9559, 0.4131], ["H", "2i", 0.2793, 0.2041, 0.4151], ["H", "2i", 0.3083, 0.8926, 0.0198], ["H", "2i", 0.3318, 0.4935, 0.1867], ["H", "2i", 0.3725, 0.7497, 0.1868], ["N", "2i", 0.1324, 0.0571, 0.8127], ["N", "2i", 0.1411, 0.5646, 0.7465], ["N", "2i", 0.2371, 0.9038, 0.6055], ["N", "2i", 0.226, 0.2301, 0.6097], ["N", "2i", 0.2328, 0.4233, 0.9768], ["N", "2i", 0.2985, 0.7623, 0.9784], ["N", "2i", 0.2841, 0.0806, 0.4557], ["N", "2i", 0.342, 0.616, 0.1445], ["S", "2i", 0.2633, 0.5655, 0.4078], ["S", "2i", 0.2946, 0.107, 0.1825]], "relaxed_in": "r²SCAN+rVV10", "starting_structure": "a measured one from the Crystallography Open Database"}, "ground_state": {"method": "r²SCAN+rVV10", "program": "our DFT code", "energy_above_hull_meV_per_atom": 41, "magnetic_order": "none"}, "notes_on_the_results": {"notes": ["The remaining notes are on the crystal's structure and ground state.", "Another structure of this formula, a measured one (COD 2016488) in space group C2/c, made of separate C₂H₆N₄S molecules, lies 6 meV per atom below the crystal."]}, "run_times": {"this_property": ["Our DFT code, r²SCAN+rVV10 single point with Bader charges (52 atoms, 80 k-points): 29 s on 16 vCPUs (AMD EPYC)."]}}